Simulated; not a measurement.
{"property": "core-level binding energies and their shifts (XPS)", "surface": "amorphous InGaZnO₄ with 6.9 OH per nm²", "species": "SiH2I2 (diiodosilane), adsorbed whole. Its Si is bonded to 1 O of the surface. It accepts 3 hydrogen bonds.", "structure_from": "r²SCAN+rVV10 in our DFT code relaxed it, after a search with a learned potential. It's a structure in which the adsorbate stays whole, but not the lowest. In that functional it lies at -0.91 eV from the clean slab and the free adsorbate.", "series": ["Core levels after adsorption of the disubstituted silanes, SiH2X2, on amorphous InGaZnO₄ with 6.9 OH per nm², changing the group X", "Core levels after adsorption of SiH2I2 on hydroxylated amorphous oxides, changing the oxide"], "slab": "The slab was cut from a glass that the learned potential PET-MAD-S 1.6 quenched from the melt, and that r²SCAN+rVV10 relaxed to zero stress. Its lower part is held, and carries three split water molecules. That potential placed the water, and annealed the slab, and r²SCAN+rVV10 then chose among several forms. Here its cell has 55 O, 12 Zn, 12 In, 12 Ga, 16 H, Si and 2 I in all, on 1.16 nm², which makes 0.86 of the added species per nm². This is one patch of 1.2 nm² of one glass, whose sites differ from each other and from other patches'. The clean face is metastable, as a rearranged form of a slab of 105 atoms lies about 0.4 eV lower in r²SCAN+rVV10.", "definition": "A binding energy is the energy that takes one electron out of that atom's core shell, with the other electrons relaxed and the nuclei held, as in the main line of an X-ray photoelectron spectrum (XPS). It counts from the clean face's vacuum level, with the substrate's own lines held where they are on the clean face, as spectra are aligned in practice. A measured spectrum counts from the sample's Fermi level, and so lies several eV lower, so it's the distances between the lines here, the substrate's included, that compare with one. A shift is this line less the other, so that a positive one is a higher binding energy. Its initial-state part is the change in the depth of the shell's Kohn–Sham level without a hole, and its final-state part is the rest, which is negative where the hole is better screened. Satellites, multiplets and vibrations are left out.", "method": "Plane-wave PAW DFT in VASP 6.6.1, in r²SCAN, HSE06 and PBEsol, all on that one structure, with a cutoff of 450 eV, real-space projectors, Gaussian smearing of 0.05 eV, the Γ point, and the Coulomb kernel cut off across the vacuum. The PAW files are O, Zn, In_d, Ga_d, H, Si_GW and I. Each energy is the difference of two self-consistent total energies, with and without the hole (ΔSCF). The hole is spherical and has no spin, and the rest of the core is frozen. The runs have no spin. The electron leaves the slab. Our own classical correction turns the thin slab, with a hole in every cell, into a thick solid with one hole. It treats the hole as a charge in a layered dielectric (after Komsa and Pasquarello, Phys. Rev. Lett. 110, 095505, 2013), whose permittivity is the slab's own answer to a field in r²SCAN. With a hole the bands' fillings are held, with few or no empty bands, so VASP's warnings of too few bands and of their order are expected. The energy is minimised until a step gains under 3 meV, or for at most 16 steps (twice, if those still gain over 30), in PBEsol from the ground state's orbitals, and then in each other functional from the last one's. That aims at the state which grows out of the ground state, though where the hole pulls an empty level down, electrons can drift into it. Charges are Bader's, from critic2, and count the hole's own. They're only a rough guide to a shift, since a hole makes its atom's basin swell, and the border between two atoms of one element moves easily. So a species' gain of Bader electrons overstates what the hole draws from the slab, most of all where its atom is bonded to the surface. A bond here is a distance within about 0.4 Å of the sum of two covalent radii.", "scale": "The calculation gives only differences, so each functional is made to match one measured line of each element, which no shift depends on: Si 2p3/2 at 107.1 eV in SiH4 gas (our estimate from the 107.3 eV that Ozaki et al., 2016 give for Si 2p, which we take for the doublet's centre); I 3d5/2 at 627.56 eV in HI gas (as given by Beach, 1985); O 1s at 539.9 eV in H2O gas (as given by Ozaki et al., 2016); Ga 2p3/2 at 1116.4 eV from the Fermi level in gallium (as given by the X-Ray Data Booklet), with HSE06 made to match r²SCAN on GaMe3 gas instead; In 3d5/2 at 443.9 eV from the Fermi level in indium (as given by the X-Ray Data Booklet), with HSE06 made to match r²SCAN on InMe3 gas instead; Zn 2p3/2 at 1021.8 eV from the Fermi level in zinc (as given by the X-Ray Data Booklet), with HSE06 made to match r²SCAN on ZnMe2 gas instead. ", "known_errors": "Our lab check was on OH, water and small molecules on oxides, half of them on TiO₂. r²SCAN missed 14 measured shifts between two lines of one element in one sample by 0.30 eV on average, or 11% of their mean size (HSE06 by 0.31 eV and PBEsol by 0.29 eV), and by 1.1 at most, and had the right sign in 14 of the 14 of 0.2 eV or more. It missed 4 distances between lines of unlike elements by 0.34 eV on average, or 0.16% (HSE06 by 0.26 eV and PBEsol by 0.53 eV), and by 0.5 at most. That met our own marks. It had no case like this one, with such a species on this sort of substrate, so these values' errors may be larger. The scale of Ga, In and Zn is set in a metallic crystal, and carries over to other materials less well. On such scales r²SCAN's binding energies of gases were off from measurements by -0.1 to +0.1 eV for Sn, -1.2 to -0.3 eV for Ti, -1.1 to -0.3 eV for Cr, +0.3 to +0.4 eV for Fe and +0.2 to +0.9 eV for Co (at most 0.3%), and no other element was tested. A distance between such a line and another element's has that error too, and shifts between like compounds should be surer. On the molecules by which we chose the PAW files, r²SCAN's shifts differed on average from those of all-electron PySCF, whose whole core relaxes, by 0.18 eV for Si (7%; 6 molecules; 0.11 eV in the final-state part alone), 0.05 eV for I (1%; 3 molecules; 0.32 eV in the final-state part alone), 0.03 eV for O (2%; 8 molecules; 0.05 eV in the final-state part alone), 0.04 eV for Ga (2%; 4 molecules; 0.29 eV in the final-state part alone), 0.04 eV for In (2%; 3 molecules; 0.08 eV in the final-state part alone) and 0.14 eV for Zn (6%; 3 molecules; 0.29 eV in the final-state part alone). In tests on a few insulators and semiconductors, a line moved by 0.03 eV on average and 0.16 at most with the holes twice as far apart, at the same coverage (21 holes, in PBEsol); by 0.03 eV on average and 0.10 at most with a thicker slab (9 holes, in PBEsol); by 0.01 eV on average and 0.08 at most with a finer k-mesh (15 holes, in PBEsol); by 0.03 eV on average and 0.13 at most with a cutoff of 600 eV and exact projectors (9 holes, in r²SCAN). Between our thin slabs of one compound, the distance of the substrate's own lines from each other varies by up to about 0.4 eV (0.7 in SrTiO₃). No shift of a surface species from a free molecule was checked against measurements, and such a one also has the error of the face's vacuum level. The lines are for this coverage, and include the field of the species in the other cells. In three PBEsol tests outside metals, a quarter of the coverage moved a line by 0.14 to 0.37 eV, or 14 to 27% of the species' change to the vacuum level. A line also depends on its structure: bonds 0.02 Å shorter moved one molecule's Hf 4f by 0.22 eV.", "substrate": {"about": "Its own lines are of a hole on one atom near the clean slab's middle, which is only 5 Å under its outermost atoms, moved by their initial-state shifts to the mean of that element's atoms there.", "binding_energy_eV": {"In 3d5/2": {"r²SCAN": 448.97, "HSE06": 449.05, "PBEsol": 448.82}, "Ga 2p3/2": {"r²SCAN": 1121.72, "HSE06": 1121.84, "PBEsol": 1121.49}, "Zn 2p3/2": {"r²SCAN": 1025.85, "HSE06": 1025.97, "PBEsol": 1025.75}, "O 1s": {"r²SCAN": 534.55, "HSE06": 534.54, "PBEsol": 534.64}}, "standard_deviation_of_those_atoms'_levels_in_r²SCAN_eV": {"In": 0.35, "Ga": 0.36, "Zn": 0.21, "O": 0.43}, "electronic_permittivity_in_the_slab's_middle_in_r²SCAN": 4.0, "change_of_the_vacuum_level_from_the_clean_face's_in_r²SCAN_eV": 0.38}, "lines": [{"line": "Si 2p3/2", "atom": "Si1", "which_is": "Si in SiH2I2, bonded to 2 H and 2 I, and to O of the surface", "atoms_like_it_with_itself": 1, "bond_lengths_ang": {"H": [1.47, 1.47], "I": [2.47, 2.69], "surface O": [1.9]}, "height_over_the_clean_face's_outermost_heavy_atom_ang": 0.9, "binding_energy_eV": {"r²SCAN": 107.01, "HSE06": 107.16, "PBEsol": 106.84}, "shifts": [{"from": "free SiH2I2's Si bonded to 2 H and 2 I", "eV": {"r²SCAN": -1.01, "HSE06": -0.92, "PBEsol": -1.13}, "initial-state_part_in_r²SCAN_eV": 0.08, "final-state_part_in_r²SCAN_eV": -1.09}], "in_r²SCAN": {"bader_charge_without_and_with_the_hole_e": [2.46, 1.4], "species'_gain_of_bader_electrons_with_the_hole": 0.26, "correction_for_the_hole's_images_already_included_eV": 3.08}}, {"line": "I 3d5/2", "atom": "I2", "which_is": "I in SiH2I2, bonded to Si", "atoms_like_it_with_itself": 1, "bond_lengths_ang": {"Si": [2.69]}, "hydrogen_bonds": ["accepted from O, 2.81 Å from the H", "accepted from O, 2.88 Å from the H"], "height_over_the_clean_face's_outermost_heavy_atom_ang": 1.4, "binding_energy_eV": {"r²SCAN": 624.12, "HSE06": 624.15, "PBEsol": 624.13}, "shifts": [{"from": "free SiH2I2's I bonded to Si", "eV": {"r²SCAN": -2.51, "HSE06": -2.49, "PBEsol": -2.52}, "initial-state_part_in_r²SCAN_eV": -1.26, "final-state_part_in_r²SCAN_eV": -1.25}], "in_r²SCAN": {"bader_charge_without_and_with_the_hole_e": [-0.59, 0.09], "species'_gain_of_bader_electrons_with_the_hole": 0.15, "correction_for_the_hole's_images_already_included_eV": 3.09}}, {"line": "I 3d5/2", "atom": "I3", "which_is": "I in SiH2I2, bonded to Si", "atoms_like_it_with_itself": 1, "bond_lengths_ang": {"Si": [2.47]}, "hydrogen_bonds": ["accepted from O, 2.85 Å from the H"], "height_over_the_clean_face's_outermost_heavy_atom_ang": 2.5, "binding_energy_eV": {"r²SCAN": 625.41, "HSE06": 625.47, "PBEsol": 625.35}, "shifts": [{"from": "free SiH2I2's I bonded to Si", "eV": {"r²SCAN": -1.23, "HSE06": -1.17, "PBEsol": -1.3}, "initial-state_part_in_r²SCAN_eV": -0.2, "final-state_part_in_r²SCAN_eV": -1.03}], "in_r²SCAN": {"bader_charge_without_and_with_the_hole_e": [-0.55, 0.12], "species'_gain_of_bader_electrons_with_the_hole": 0.15, "correction_for_the_hole's_images_already_included_eV": 3.19}}, {"line": "O 1s", "atom": "O4", "which_is": "surface O bonded to H and Ga, and to Si of the species", "atoms_like_it_with_itself": 1, "bond_lengths_ang": {"H": [0.97], "Ga": [1.89], "species Si": [1.9]}, "height_over_the_clean_face's_outermost_heavy_atom_ang": 0.2, "binding_energy_eV": {"r²SCAN": 538.47, "HSE06": 538.49, "PBEsol": 538.36}, "shifts": [{"from": "the substrate's own line", "eV": {"r²SCAN": 3.92, "HSE06": 3.95, "PBEsol": 3.72}, "initial-state_part_in_r²SCAN_eV": 2.49, "final-state_part_in_r²SCAN_eV": 1.43}], "in_r²SCAN": {"bader_charge_without_and_with_the_hole_e": [-1.37, -0.93], "correction_for_the_hole's_images_already_included_eV": 2.98}}], "agreement_of_the_functionals": {"shifts_whose_sign_they_agree_on": 4, "shifts_whose_sign_they_disagree_on": 0, "their_mean_span": "0.15 eV, or 7% of the shifts' mean size"}, "clean_face's_top_atoms'_binding_energies_in_r²SCAN_eV": ["O bonded to H, Ga and In, 2.7 Å deep: 535.99", "O bonded to H, Ga and In, 0.3 Å deep: 537.20", "O bonded to H and Ga, 0.0 Å deep: 536.09", "O bonded to H and Ga, 0.4 Å deep: 536.46", "O bonded to H and 2 Zn, 1.8 Å deep: 536.45", "O bonded to H, In and Zn, 0.5 Å deep: 535.83"], "structure": {"about": "In Å, with z along the outward normal. The atoms with lines are numbered, and the rest of the species and the slab's nearest atoms follow.", "cell_ang": [[10.829, 0.0, 0.0], [0.318, 10.751, 0.0], [0.0, 0.0, 25.0]], "atoms": ["Si1 0.00 0.00 0.00", "I2 -0.36 -2.63 0.45", "I3 1.87 0.40 1.57", "O4 -0.04 1.77 -0.69", "H -1.35 0.24 0.53", "H 0.50 -0.39 -1.32", "H -0.53 2.41 -0.16", "Ga 1.19 2.55 -1.89", "Ga 1.01 -0.43 -3.46", "O -0.80 -0.85 -3.48", "O 1.74 1.20 -3.01", "O 2.33 -1.69 -3.02", "H 1.76 -4.31 -0.31", "H 3.86 0.46 -0.47", "H -2.10 -4.35 -1.06", "O 0.81 4.23 -2.40", "H -3.77 0.18 -1.66", "O 2.98 2.87 -1.51", "Zn 1.78 -3.47 -2.66", "O 2.39 -4.39 -1.04"]}, "run_times": ["the ground state of a slab in VASP, in PBEsol and then r²SCAN and then HSE06, with its answer to a field (110 atoms): 1,838 s on 16 vCPUs (AMD EPYC).", "a core hole of a slab in VASP, in PBEsol and then r²SCAN and then HSE06, 4 runs (110 atoms): 894 to 1,612 s each on 16 vCPUs (AMD EPYC, Intel Xeon)."]}